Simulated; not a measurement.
{"formula": "HfTeS4", "space_group": "P2/m", "property": "effective masses", "method": {"name": "r²SCAN+rVV10 without spin–orbit coupling or phonons, as the bare bands' conductivity masses, averaged over each edge's carriers at 300 K", "program": "The DFT code and BoltzTraP2 26.3.1", "known_error": "In our tests against HSE06 with spin–orbit coupling, r²SCAN's mean masses were 8% off for the electrons of 12 semiconductors and 13% off for the holes of nine, which were mostly too light."}, "notes": ["The layers lie in the ab plane.", "A carrier's mass is the harmonic mean over directions.", "The distance to the next band is the least at one k-point, among the states within 0.1 eV of the edge.", "Spin–orbit coupling on its heavy atoms can change the masses markedly.", "Coordinates of k are in the reciprocal axes of the conventional cell.", "The remaining notes are on the crystal's structure and ground state.", "The gap in r²SCAN+rVV10 is typically 20 to 30% too narrow, by our tests."], "values": {"electron_mass_mₑ": 0.38, "electron_masses_by_direction_mₑ": {"along b": 0.22, "at 5° from a": 0.35, "at 5° from the normal to the ab plane": 1.7}, "electron_mass_within_layers_mₑ": 0.27, "electron_density_of_states_mass_mₑ": 0.72, "effective_density_of_conduction_states_at_300_K_per_cm3": 1.5e+19, "conduction_bottom_at": "zone-boundary point k = (0.5, 0, 0)", "distance_to_the_next_conduction_band_eV": 0.24, "hole_mass_mₑ": 0.32, "hole_masses_by_direction_mₑ": {"at 5° from the normal to the bc plane": 0.13, "along b": 0.95, "at 5° from c": 1.5}, "hole_mass_within_layers_mₑ": 0.23, "hole_density_of_states_mass_mₑ": 0.69, "effective_density_of_valence_states_at_300_K_per_cm3": 1.4e+19, "valence_top_at": "zone-boundary point k = (0, 0.5, 0.5)", "distance_to_the_next_valence_band_eV": 0.63}, "structure": {"cell": {"a": 6.539, "b": 3.701, "c": 5.867, "beta": 90.68}, "sites": [["Hf", "1a", 0, 0, 0], ["Te", "1e", 0.5, 0.5, 0], ["S", "2m", 0.3213, 0, 0.2512], ["S", "2n", 0.1575, 0.5, 0.7565]], "relaxed_in": "r²SCAN+rVV10", "starting_structure": "a calculated one from the Alexandria database"}, "ground_state": {"method": "r²SCAN+rVV10", "program": "dft", "energy_above_hull_meV_per_atom": 72, "magnetic_order": "none"}, "run_times": {"this_property": ["r²SCAN+rVV10 single point with band energies (6 atoms, 72 k-points, bands at 105 k-points): 14 s on 4 vCPUs (AMD EPYC).", "r²SCAN+rVV10 single point with band energies, 4 runs (6 atoms, 72 k-points): from 6 s (bands at 273 k-points) to 10 s (bands at 320 k-points) on 16 vCPUs (AMD EPYC), summing to 30 s.", "BoltzTraP2, band interpolation and Boltzmann transport (6 atoms, 3 bands, 609 irreducible k-points): 6 s on 4 vCPUs (AMD EPYC).", "Together these used 9.3 vCPU-minutes."]}}